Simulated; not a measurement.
{"property": "XPS core-level shifts at a defect", "host": "silicon", "formula": "Si", "space_group": "Fd-3m", "defect": "Ge on a site of Si next to an interstitial Si", "symbol": "Ge_Si–Si_i(+2)", "charge": 2, "series": ["Core-level shifts of Ge in silicon", "Core-level shifts of the host's atoms around a guest on a site of Si next to an interstitial Si in silicon"], "method": "Every value is calculated by DFT, and not measured, in the plane-wave PAW program VASP 6.6.1. The cell has 216 sites, on a lattice from r²SCAN in our DFT code, with one mean-value k-point, a cutoff of 410 eV, a finer grid for the density than usual and the PAW files Ge_d_GW and Si_GW. The start is the lowest state of this charge in an earlier search of many sites, shapes and spins, in r²SCAN and HSE06. Its relaxation is in the meta-GGA r²SCAN, as a closed shell. That state's bonds, charges and core levels are used to choose at most three atoms, within 5.5 Å of the defect. On that structure, r²SCAN, the screened hybrid HSE06 and the GGA PBEsol give each one's binding energy as the difference of two total energies (ΔSCF), without and with a whole core hole. Its electron leaves the cell, the valence electrons relax, and the atoms and the other core electrons are held. The hole has no spin, and there is no spin–orbit coupling. Such an energy holds a constant of the PAW file, so only its shift is given, from a reference in the same supercell. Our own code aligns each cell with the perfect one by its far atoms' core levels, and takes out the potential of a charged defect's images, as Kumagai and Oba's point charges (Phys. Rev. B 89, 195205) in the crystal's calculated static permittivity. The warm-ups start from neutral atoms' density, which in a charged cell draws a harmless warning from VASP's mixer (BRMIX).", "definitions": "A positive shift is to a higher binding energy. It's that between two peaks of one sample, with one Fermi level, in the limit of few defects. A defect that moves the Fermi level also moves all the peaks together, which isn't counted. A charged defect's own potential is counted, with no screening by free carriers or by a nearby defect of the other sign. The initial-state part is from the Kohn–Sham core level in the ground state, and the screening part is the rest, which is negative where the electrons screen the hole better than at the reference. The final state is the one that an SCF with a closed shell reached, and there are no satellites, widths or intensities. Few atoms lie beside a dilute defect, so a shift doesn't show that its peak could be seen. A small v is a vacancy.", "lab_check": "This method missed its lab check, whose mark was a mean miss of 25%. On 36 shifts of a host's atom with one or two known bonds changed, r²SCAN's mean miss was 0.63 eV, or 56% of the measured shifts' mean size (59% in HSE06 and 52% in PBEsol). Of the 34 that were measured at 0.3 eV or more, it gave 33 the right sign and 1 almost no shift, but it gave the smaller shift of Si–H in silicon the wrong sign. All are lines of O, C, Si, Ge or As, so no metal's line was checked, and none was measured at a lone defect in a bulk crystal. They are of the same bond at a surface, at an interface or in a film, where its strain, screening and charge differ. Our shift was too large in 13 of the 14 where our defect was charged (mostly O–H), and too small in 15 of the 22 where it was neutral. On 6 shifts between two forms of a guest, mostly in heavily doped or implanted samples, r²SCAN's mean miss was 2.55 eV (89%), with every sign right. Most of that miss is from two shifts in SiO₂ between forms of opposite charge, which it made about 2.5 times too large.", "known_error": "In our tests in r²SCAN, a cell about twice as large moved 35 shifts at 16 charged defects by a mean 0.02 eV (1.5% of their mean size) and at most 0.08, and 12 shifts at 6 neutral ones by a mean 0.04 eV (6%) and at most 0.15, at a deep defect in silicon. A cutoff of 600 eV with harder PAW files for the light elements moved 20 shifts by a mean 0.01 eV (0.7%). Like atoms' core levels in the perfect cells differ by up to 0.04 eV, and mostly by under 0.01, so a shift of under 0.1 eV means little. Searching 61 defects again, with three times the random moves, found a lower state at 7 of their 183 stable charges (4%).", "notes": ["With one k-point, atoms that should be alike beside a deep defect in silicon can differ in their places and shifts, and the most shifted of them is the one given. ", "In our tests on a few gas molecules, the frozen core of this PAW file for Si made Si 2p shifts about 10% larger than all-electron ΔSCF's in PySCF with bonds to F or Cl, and about 20% with bonds to O."], "lines": [{"line": "Ge 2p", "atom": "Ge2", "which": "the defect's own Ge", "neighbours_in_r²SCAN": "5 Si at 2.40 to 2.80 Å", "against": "the line of Ge_Si(0) in the same crystal", "shift_eV": {"r²SCAN": 0.83, "HSE06": 0.85, "PBEsol": 0.77}, "agreement_between_methods": "The three methods agree on the sign. They span 0.08 eV, or 10% of their mean size.", "parts_in_r²SCAN_eV": {"initial_state": 0.91, "screening": -0.08}, "alignment_and_images_included_in_r²SCAN_eV": 0.47, "reference_sites_in_r²SCAN": [{"neighbours": "4 Si at 2.39 to 2.40 Å"}]}, {"line": "Si 2p", "atom": "Si1", "which": "part of the defect itself, on no site of Si's own or sharing one", "neighbours_in_r²SCAN": "9 Si at 2.46 to 2.78 Å and 1 Ge at 2.80 Å", "against": "the line of Si in the perfect crystal", "shift_eV": {"r²SCAN": 1.92, "HSE06": 2.14, "PBEsol": 1.74}, "agreement_between_methods": "The three methods agree on the sign. They span 0.40 eV, or 21% of their mean size.", "parts_in_r²SCAN_eV": {"initial_state": 1.99, "screening": -0.07}, "alignment_and_images_included_in_r²SCAN_eV": 0.46, "reference_sites_in_r²SCAN": [{"neighbours": "4 Si at 2.36 Å"}]}], "structure_in_r²SCAN": {"shape": "One Si lies between the sites, with 9 Si at 2.46 to 2.78 Å and 1 Ge at 2.80 Å. One Ge lies on a 4-fold site of Si, with 5 Si at 2.40 to 2.80 Å. Those two atoms are 2.80 Å apart.", "largest_force_eV_per_Å": 0.03, "triplet_above_the_closed_shell_at_this_structure_and_k_point_eV": 1.01, "nearest_and_most_shifted_atoms": {"columns": "atom, x, y and z (Å from the defect's middle), and initial-state shift (eV; Ge 2p and Si 2p) from its own site in the perfect crystal, or for one of the defect's own atoms from its reference", "rows": ["Si1 0.000 -1.399 0.001 +1.99", "Ge2 0.000 1.399 -0.001 +0.91", "Si3 -1.410 2.726 1.409 +0.62", "Si4 1.411 2.726 -1.412 +0.62", "Si5 1.437 -0.012 1.438 +1.16", "Si6 -1.439 -0.012 -1.437 +1.16", "Si7 1.418 -2.832 -1.419 +1.11", "Si8 -1.423 -2.835 1.422 +1.12", "Si9 -0.001 -1.415 2.778 +0.97", "Si10 2.778 -1.415 -0.001 +0.96", "Si11 -2.779 -1.415 0.001 +0.97", "Si12 0.000 -1.415 -2.778 +0.96", "Si13 0.000 -4.183 0.000 +0.95", "Si14 -0.003 4.058 -2.736 +0.43", "Si15 -2.736 4.058 -0.003 +0.42", "Si16 2.736 4.059 0.003 +0.43"]}, "references": {"Ge_Si(0)": "One Ge lies on a 4-fold site of Si, with 4 Si at 2.39 to 2.40 Å."}, "primitive_cell_Å": ["0.0000 2.7221 -2.7221", "-2.7221 -2.7221 0.0000", "0.0000 2.7221 2.7221"], "supercell_matrix": [[-3, -6, -3], [-3, 0, 3], [-3, 0, -3]], "nearest_image_Å": 16.3}, "run_times": ["r²SCAN relaxation in VASP, with core levels and a triplet's single point, 2 runs (216 to 217 atoms): 1,030 to 1,283 s each on 16 vCPUs (AMD EPYC).", "r²SCAN relaxation of the perfect cell in VASP, with core levels (216 atoms): 643 s on 16 vCPUs (AMD EPYC).", "r²SCAN single point in VASP, and its Bader charges in critic2 (216 atoms): 1,472 s on 16 vCPUs (AMD EPYC).", "r²SCAN single points without a core hole and with each, in VASP, from a semilocal warm-up, 3 runs (216 to 217 atoms): 648 to 1,132 s each on 16 vCPUs (AMD EPYC, Intel Xeon).", "HSE06 single point without a core hole, in VASP, from a semilocal warm-up, 3 runs (216 to 217 atoms): 1,165 to 1,926 s each on 16 vCPUs (AMD EPYC, Intel Xeon).", "HSE06 single point with a core hole, in VASP, from a semilocal warm-up, 4 runs (216 to 217 atoms): 1,073 to 1,842 s each on 16 vCPUs (AMD EPYC, Intel Xeon).", "PBEsol single points without a core hole and with each, in VASP, from a semilocal warm-up, 3 runs (216 to 217 atoms): 422 to 575 s each on 16 vCPUs (AMD EPYC).", "PBEsol single point without a core hole, in VASP, from a semilocal warm-up (216 atoms): 143 s on 16 vCPUs (Intel Xeon)."]}